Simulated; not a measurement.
{"formula": "VRuRh2", "space_group": "P4/mmm", "property": "relaxed structure and formation energy", "method": {"name": "r²SCAN", "program": "dft", "known_error": "On alloys and other crystals with few anions or none in our tests, it missed measured formation enthalpies by 0.05 eV per atom and volumes by 1.5% on average. Its competing phases and elements may have used any of our builds. Put on one zero, their energies agreed within 0.13 meV per atom in nine of ten, but about one magnetic run in fifty ended in another state."}, "notes": ["A learned potential took the relaxation's first steps, and DFT finished it. No distortion of lower symmetry was looked for, except any that an order of spins or orbitals brings, so the crystal may be unstable against one.", "The hull is built from a list of measured and predicted phases of these elements, in the same method. Most of those were relaxed by a learned potential and then loosely by DFT, which in a few left the potential's cell as it was.", "In our tests the cohesive energies of 22 transition metals missed by 0.4 eV per atom on average, and a compound carries its elements' errors in proportion.", "The states at the Fermi level are averaged over about 0.1 eV.", "The formation energy is relative to bcc V, hcp Ru and fcc Rh.", "Our list of phases has no other structure of this formula, so none was compared."], "values": {"formation_energy_eV_per_atom": -0.314, "energy_above_hull_meV_per_atom": 33, "cohesive_energy_eV_per_atom": 5.78, "band_gap_eV": 0.0, "states_at_fermi_level_per_eV_per_atom": 0.8, "unenhanced_sommerfeld_coefficient_mJ_per_K2_per_mol_of_atoms": 1.88, "density_g_per_cm3": 11.07, "volume_Å3_per_atom": 13.42, "magnetic_order": "none", "dimensions_of_bonding": 3, "is_polar": false, "nearest_neighbours_Å": {"Rh–Rh": 2.66, "V–Ru": 2.66}, "neighbours": {"V": "4 Ru at 2.66 Å and 8 Rh at 2.67 Å [cuboctahedron]", "Ru": "4 V at 2.66 Å and 8 Rh at 2.67 Å [cuboctahedron]", "Rh": "4 Rh at 2.66 Å, 4 V at 2.67 Å and 4 Ru at 2.67 Å [cuboctahedron]"}, "shortest_distances_of_other_pairs_Å": {"V–V": 3.76, "Ru–Ru": 3.76}, "lowest_mixture_of_other_formulas": [{"formula": "VRh3", "space_group": "P6_3/mmc", "share_of_atoms": 0.667, "formation_energy_eV_per_atom": -0.424, "structure_is_from": "the Materials Project"}, {"formula": "V3Ru5", "space_group": "Pbam", "share_of_atoms": 0.222, "formation_energy_eV_per_atom": -0.29, "structure_is_by_analogy": true}, {"formula": "Ru", "share_of_atoms": 0.111}], "energy_above_that_mixture_meV_per_atom": 33}, "structure": {"cell": {"a": 3.756, "c": 3.805}, "sites": [["V", "1a", 0, 0, 0], ["Ru", "1c", 0.5, 0.5, 0], ["Rh", "2e", 0, 0.5, 0.5]], "relaxed_in": "r²SCAN", "before_relaxation": {"source": "a calculated one from the Alexandria database", "space_group": "P4/mmm", "cell": {"a": 3.794, "c": 3.836}, "sites": [["V", "1a", 0, 0, 0], ["Ru", "1c", 0.5, 0.5, 0], ["Rh", "2e", 0, 0.5, 0.5]]}}, "notes_on_the_results": {"notes": ["The VRh₃ in the mixture lies 9 meV per atom below a measured form, which is in space group Pm-3m (COD 1523066).", "No lower state came from starting with parallel or opposed spins."]}, "run_times": {"relaxation_and_ground_state": ["The learned potential PET-OMat, first guess at the structure, which DFT may not use (4 atoms): 8 s on 4 vCPUs (Intel Xeon).", "r²SCAN single point, 17 runs: from 6 s (4 atoms, 600 k-points, light settings) to 18 s (8 atoms, 384 k-points, spin-polarised, light settings) on 4 vCPUs (AMD EPYC), summing to 3.0 min.", "r²SCAN relaxation (4 atoms, 686 k-points, 6 steps): 13 s on 4 vCPUs (AMD EPYC).", "r²SCAN relaxation (4 atoms, 3,920 k-points, 5 steps): 15 s on 16 vCPUs (AMD EPYC).", "r²SCAN single point with band energies (4 atoms, 810 k-points, bands at 354 k-points): 8 s on 4 vCPUs (AMD EPYC).", "Together these used 18 vCPU-minutes."]}}